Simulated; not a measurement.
{"formula": "SrBi4Si3O13", "space_group": "P6_3", "property": "large polarons", "method": {"name": "r²SCAN, by Fröhlich's model and Feynman's solution of it, from the band masses, the Born charges and the vibrations at Γ", "program": "dft", "known_error": "In our tests on six simple semiconductors and halides, the electrons' coupling lay within 20% of the value that follows from measurements in five (listed by Devreese, arXiv:cond-mat/0004497) and was half of it in CuCl (whose measured phonon we took from memory), and holes, edges of d or f bands and compounds of Pb, Bi or Po weren't tested."}, "notes": ["Spin–orbit coupling is left out. Where an edge is made of the levels of Bi, other than s levels, it can change that carrier's mass severalfold, and the other values change with the mass.", "Masses are in electron masses, at the polar phonons' energy from each band edge, and α is the Fröhlich coupling. The model leaves out short-range forces, which can trap a carrier whatever its α.", "Here k is in the reciprocal vectors of the cell that is given.", "The remaining notes are on the crystal's structure and ground state.", "With spin–orbit coupling a gap in r²SCAN is usually too narrow, so it needn't be nearer the real one than the gap without."], "caution": "Some of these results are doubtful; see the notes after them.", "values": {"electron_frohlich_coupling": 5.19, "electron_polaron_binding_meV": 281, "electron_polaron_mass_m_e": 10, "hole_frohlich_coupling": null, "hole_polaron_binding_meV": null, "hole_polaron_mass_m_e": null, "mean_longitudinal_polar_phonon_meV": 50}, "structure": {"cell": {"a": 9.671, "c": 7.227}, "sites": [["Sr", "2b", "1/3", "2/3", -0.0046], ["Bi", "2b", "1/3", "2/3", 0.4825], ["Bi", "6c", 0.0137, 0.2385, 0.7901], ["Si", "6c", 0.0231, 0.6214, 0.752], ["O", "2a", 0, 0, 0.3497], ["O", "6c", 0.0697, 0.7395, 0.5704], ["O", "6c", 0.0984, 0.7513, 0.9223], ["O", "6c", 0.1179, 0.5228, 0.7431], ["O", "6c", 0.1678, 0.4939, 0.2703]], "relaxed_in": "r²SCAN", "starting_structure": "a guess, made by putting other elements into another crystal's structure, and relaxing or resizing it with learned potentials"}, "ground_state": {"method": "r²SCAN", "program": "dft", "energy_above_hull_meV_per_atom": 7, "magnetic_order": "none"}, "notes_on_the_results": {"notes": ["ε∞ is 4.23 and ε₀ is 25.0, and 1/ε∞ − 1/ε₀, as a mean over directions, is 0.196. The longitudinal polar modes that screen most lie between 23 and 124 meV. One mean stands for them only roughly.", "Electrons, at a point near k = (0, 0, 0.16): the conductivity mass is 2.3, and α uses ⟨√m⟩² = 2.3. Summed over the polar modes, α is 5.19, and with a mean phonon of 50 meV the length √(ħ/2mω) is 5.7 Å. The polaron is bound by 281 meV, and its mass is 10. So heavy a carrier, with so short a length, may really be a small polaron, which this model doesn't describe.", "Holes, at a point near k = (0.5, 0, 0.39): the conductivity mass is 2.6, and α uses ⟨√m⟩² = 3.5. Summed over the polar modes, α is 6.36, and with a mean phonon of 50 meV the length √(ħ/2mω) is 4.7 Å. The polaron is bound by 360 meV, and its mass is 45. With the band's anisotropy, the coupling adds to the polaron's mass, to first order, as α = 9.05 would in a round band. By direction and band, the masses run from about 1.2 to 19 or more, so one mass stands for them only roughly. The polaron's binding and mass are unsure, since so strongly coupled a carrier may well trap itself and hop, which a large polaron's model doesn't describe. None of these numbers for the holes counts as a value, since in some directions their band turns back short of the energy at which its mass is fitted, so that the fitted masses jump from one direction to the next.", "Each band within 0.12 eV of an edge is calculated out to 0.4 Å⁻¹ from it, and interpolated smoothly between the calculated directions. The conductivity mass is from the carriers' mean squared speed in those bands, by Boltzmann's weights. Their kT is set to two fifths of the phonons' energy, so that a parabolic band's current would be carried at that energy.", "For the coupling and the range of masses, a band is taken as a parabola in each direction, which understates α and the polaron's mass where it flattens further out. Where it doesn't reach the phonons' energy, the parabola is fitted where it comes nearest to that, and is rough. In the coupling, a split-off band counts by its Boltzmann factor at 300 K, or is left out if it's over 0.04 eV away and flat in some direction. A polaron's mass is the conductivity mass times the factor that Feynman's whole solution gives for the ellipsoid that best fits its band.", "The remaining notes are on the crystal's structure and ground state.", "The ground state's band edges weren't searched for again with spin–orbit coupling, so its gap with that may be too wide.", "Without spin–orbit coupling, a wide gap in r²SCAN of an oxide of Bi is typically within about 10% of the measured edge of absorption."]}, "run_times": {"this_property": ["r²SCAN DFPT Γ-point phonons, permittivity and Born charges with their ground state (42 atoms, 36 k-points, further k-points of its own for the field's response): 2.9 min on 16 vCPUs (AMD EPYC).", "r²SCAN single point with band energies, 3 runs (42 atoms, 36 k-points): from 16 s (bands at 4 k-points) to 2.1 min (bands at 197 k-points) on 16 vCPUs, summing to 3.2 min.", "r²SCAN single point with band energies, 2 runs (42 atoms, 36 k-points, bands at 1 k-point): 61 to 64 s each on 4 vCPUs (Intel Xeon).", "Together these used 1.8 vCPU-hours."]}}